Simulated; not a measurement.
{"formula": "AgGeNbO5", "space_group": "C2/c", "property": "Seebeck coefficient against doping and temperature", "of": {"carriers": "holes"}, "method": {"name": "Boltzmann equation at a constant relaxation time, on r²SCAN's bands with spin–orbit coupling", "program": "The DFT code and BoltzTraP2 26.3.1", "known_error": "In our only tests with gaps over 1 eV in r²SCAN, on three oxides and TiCoSb, whose gaps reach 2.2 eV, it fell short of all 14 measured coefficients, typically by a third."}, "notes": ["BoltzTraP2 interpolated the bands from 155 k-points that symmetry leaves distinct, and misses further points near the edges by about 1 meV.", "Each mass is that of one parabolic band with as many holes and the same conductivity or Seebeck coefficient.", "The values without an axis are for grains of all orientations side by side. In so low a symmetry the axes are the conductivity's principal ones, which are found anew at each doping and temperature.", "While one sign of carrier conducts, the coefficient depends on how the relaxation time changes with energy, and not on its length. The second set of values has scattering in proportion to the density of states, which in doped crystals missed measurements by more, nearly always falling short, and sometimes had the wrong sign.", "Doping only moves the Fermi level in the static crystal's bands, which is crude at 10²¹ per cm³. Phonon drag and polarons are left out, and whether the crystal can be so doped or so heated isn't calculated.", "The remaining notes are on the crystal's structure and ground state.", "r²SCAN puts Cu's and Ag's filled d levels too high, so such a compound's gap is typically 0.8 to 1.5 eV too narrow, and can close."], "caution": "Some of these results are doubtful; see the notes after them.", "structure": {"cell": {"a": 6.872, "b": 9.044, "c": 7.458, "beta": 114.95}, "sites": [["Ag", "4e", 0, 0.3287, 0.25], ["Ge", "4e", 0, 0.6853, 0.25], ["Nb", "4a", 0, 0, 0], ["O", "4e", 0, 0.0629, 0.25], ["O", "8f", 0.0988, 0.2029, 0.6147], ["O", "8f", 0.1987, 0.4327, 0.9109]], "relaxed_in": "r²SCAN", "starting_structure": "a calculated one from the Alexandria database"}, "values": {"net_doping_per_cm3": [1e+18, 1e+19, 1e+20, 1e+21], "seebeck_coefficient_microvolt_per_K": {"300 K": [758, 560, 361, 164], "600 K": [805, 606, 408, 208], "900 K": [828, 630, 431, 231]}, "seebeck_coefficient_with_scattering_by_density_of_states_microvolt_per_K": {"300 K": [712, 513, 316, 129], "600 K": [786, 588, 389, 193], "900 K": [819, 621, 423, 224]}, "seebeck_coefficient_by_axis_microvolt_per_K": {"best conducting": {"300 K": [762, 564, 366, 170], "600 K": [810, 612, 413, 213], "900 K": [833, 635, 436, 236]}, "second": {"300 K": [753, 554, 356, 159], "600 K": [806, 608, 410, 211], "900 K": [833, 634, 436, 236]}, "third": {"300 K": [756, 557, 359, 160], "600 K": [792, 593, 394, 192], "900 K": [812, 613, 414, 213]}}, "conductivity_over_relaxation_time_1e18_per_ohm_m_s": {"300 K": [0.0048, 0.048, 0.48, 4.2], "600 K": [0.0029, 0.029, 0.28, 2.6], "900 K": [0.002, 0.02, 0.2, 1.9]}, "conductivity_over_relaxation_time_by_axis_1e18_per_ohm_m_s": {"best conducting": {"300 K": [0.0066, 0.066, 0.65, 5.8], "600 K": [0.0041, 0.041, 0.4, 3.7], "900 K": [0.0029, 0.029, 0.29, 2.7]}, "second": {"300 K": [0.0043, 0.043, 0.43, 3.7], "600 K": [0.0025, 0.025, 0.25, 2.3], "900 K": [0.0018, 0.018, 0.18, 1.7]}, "third": {"300 K": [0.0036, 0.035, 0.35, 3.1], "600 K": [0.002, 0.02, 0.2, 1.8], "900 K": [0.0013, 0.013, 0.13, 1.2]}}, "fermi_level_below_the_valence_band_top_eV": {"300 K": [-0.17, -0.12, -0.05, 0.01], "600 K": [-0.4, -0.28, -0.17, -0.04], "900 K": [-0.65, -0.47, -0.29, -0.1]}, "conductivity_mass_in_electron_masses": {"300 K": [5.8, 5.8, 5.9, 6.7], "600 K": [9.8, 9.9, 9.9, 11], "900 K": [14, 14, 14, 15]}, "seebeck_mass_in_electron_masses": {"300 K": [7.8, 7.7, 7.7, 7.0], "600 K": [5.6, 5.6, 5.5, 5.1], "900 K": [4.5, 4.5, 4.4, 4.2]}, "highest_power_factor_over_relaxation_time_1e10_W_per_m_K2_s": {"300 K": 12, "600 K": 11, "900 K": 10}, "doping_at_that_power_factor_per_cm3": {"300 K": 7e+20, "600 K": 1e+21, "900 K": 1e+21}, "seebeck_coefficient_at_that_power_factor_microvolt_per_K": {"300 K": 190, "600 K": 208, "900 K": 231}, "gap_of_these_bands_eV": 2.05}, "ground_state": {"method": "r²SCAN", "program": "dft", "energy_above_hull_meV_per_atom": 25, "magnetic_order": "none"}, "notes_on_the_results": {"notes": ["The holes are so heavy that they may hop rather than move in bands, which the calculation assumes.", "The bands have a gap of 2.05 eV, against a gap of 2.11 eV without spin–orbit coupling.", "Within 0.3 eV of their top, the valence bands have maxima at a point near k = (0, 0.58, 0) (2 valleys), at a point near k = (0.35, 0.01, 0.02) (2 valleys) and at Γ (one valley, 0.15 eV lower). Here k is in the reciprocal axes of the conventional cell. Valleys with a barrier of under 15 meV between them count as one.", "The highest power factor is sought among the dopings of 10¹⁷ to 10²¹ per cm³ that give the coefficient the carriers' own sign, and leave the Fermi level within 0.5 eV of the gap. At 600 and 900 K it is still rising at one of those limits."]}, "run_times": {"this_property": ["r²SCAN+SOC single point with band energies, 2 runs (16 atoms, 45 k-points): 41 s (bands at 54 k-points) and 41 s (bands at 133 k-points) on 16 vCPUs (Intel Xeon).", "BoltzTraP2, band interpolation and Boltzmann transport (16 atoms, 13 bands, 155 irreducible k-points): 5 s on 4 vCPUs (Intel Xeon).", "BoltzTraP2, band interpolation and search for valleys (16 atoms, 13 bands, 155 irreducible k-points): 2 s on 4 vCPUs (Intel Xeon).", "Together these used 22 vCPU-minutes."]}}